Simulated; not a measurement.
{"formula": "BiOCl", "space_group": "P4/nmm", "property": "point defect", "of": {"defect": "S on Cl's site"}, "method": {"name": "r²SCAN+rVV10 supercell at one k-point, searched from several starting structures in PBEsol, relaxed in VASP, given its energies by single points in our DFT code, corrected for its size, and set against HSE06's band edges", "program": "VASP 6.6.1 for the supercells' structures, with our DFT code for their energies, our DFT code for the band edges and the permittivity, and pydefect 0.10.1 for the correction", "known_error": "Twenty-four acceptors' levels were 0.26 eV from measured ones on average, and mostly too deep; formation energies were 0.5 eV off for Schottky and Frenkel pairs, nearly all in halides, and a like calculation of neutral oxygen vacancies was 0.8 eV off. All those tests but the oxygen vacancies' had VASP's energies for the supercells, and not our DFT code's. The cells weren't relaxed again in our DFT code, which would usually change the energies only slightly. A capture's relaxation and emission peak are more sensitive to that."}, "notes": ["Charges from +3 to −1 were calculated, in a supercell of 48 atoms whose images lie 10.7 Å apart. There, at one mean-value k-point, away from Γ, VASP relaxed 22 defect structures with PBEsol, and then, with r²SCAN+rVV10, the best at each charge that the defect held. A relaxation stops, often at its first step in the second functional, once it is predicted to gain under 4 meV more in the first or 8 meV in the second, and that gain is counted. One that runs out of steps may have up to 50 meV left. The size correction (after Kumagai and Oba) uses a static permittivity of 12 to 59 by axis.", "The remaining notes are on the crystal's structure and ground state.", "Without spin–orbit coupling, a wide gap in r²SCAN+rVV10 of an oxide of Bi is typically within about 10% of the measured edge of absorption.", "With spin–orbit coupling a gap in r²SCAN+rVV10 is usually too narrow, so it needn't be nearer the real one than the gap without."], "structure": {"origin_choice": 2, "cell": {"a": 3.887, "c": 7.377}, "sites": [["Bi", "2c", 0.25, 0.25, 0.17], ["O", "2a", 0.75, 0.25, 0], ["Cl", "2c", 0.25, 0.25, 0.6492]], "relaxed_in": "r²SCAN+rVV10", "starting_structure": "a measured one from the Crystallography Open Database"}, "values": {"host_band_gap_eV": 3.58, "stable_charges": [3, 1, -1], "further_charges_may_be_stable": true, "transition_levels": [{"charges": "+3/+1", "above_valence_band_eV": 1.06, "below_conduction_band_eV": 2.52}, {"charges": "+1/-1", "above_valence_band_eV": 1.27, "below_conduction_band_eV": 2.31}], "formation_energy_with_fermi_level_at_valence_band_top_eV": {"+3": null, "+2": -0.71, "+1": null, "0": 1.51, "-1": 2.75}, "formation_energy_with_fermi_level_in_mid_gap_eV": 0.96, "growth_for_these_energies": {"favours_the_defect": "most", "chemical_potentials_from_elements_at_0_K_eV": {"S": -0.41, "Cl": -1.91}, "in_equilibrium_with": ["solid Bi₂S₃ from the Materials Project", "solid Bi₂OS₂ from the Materials Project", "solid Bi₂O₂(SO₄) from OQMD"]}, "unpaired_electrons": {"+3": null, "+1": null, "-1": 0}, "capture_of_a_carrier": {"charge_before": 0, "captures": "electron", "zero_phonon_line_eV": 2.34, "relaxation_energy_eV": 0.78, "mean_phonon_energy_meV": 33, "huang_rhys_factor": 23.4, "classical_barrier_to_nonradiative_capture_eV": 0.78, "emission_peak_if_radiative_eV": 1.56, "emission_width_at_300_K_eV": 0.5}}, "ground_state": {"method": "r²SCAN+rVV10", "program": "our DFT code", "energy_above_hull_meV_per_atom": 0, "magnetic_order": "none"}, "notes_on_the_results": {"notes": ["Aligned by the mean electrostatic potential, HSE06's valence-band top lies 0.43 eV below r²SCAN+rVV10's, and its conduction-band bottom 0.18 eV above r²SCAN+rVV10's, whose gap is 2.96 eV with the supercell's settings. These values leave out spin–orbit coupling, which narrows the ground state's gap by 0.33 eV. Unless it is said below, a deep level stays put while those edges move, so its depth changes by that edge's shift.", "The formation energies and levels are from single points in our DFT code with r²SCAN+rVV10, at the same k-point, on the structures that VASP relaxed: the perfect cell's and the defect's at charges of +3, +2, +1, 0 and −1. The elements' energies are our DFT code's too, as the chemical potentials are. The structures, the spins, the orbitals that decide which states count and the relaxation that follows a capture are VASP's. So are r²SCAN's own gap and band edges above.", "The level (+3/+1) takes more than one electron at once (negative U), and there the charge +2 lies 0.15 eV higher. The level (+1/−1) takes more than one electron at once, but there the charge 0 lies 0.03 eV higher, so near that a negative U isn't shown.", "At a charge of −1, it has 5 Bi at 2.88 to 3.54 Å, 4 O at 3.22 Å and 4 Cl at 3.54 Å, where Cl had 5 Bi at 3.05 to 3.54 Å, 4 O at 3.24 Å and 4 Cl at 3.52 Å. At a charge of +1, it has 4 O at 1.76 to 3.08 Å, 4 Bi at 2.90 to 3.04 Å and 3 Cl at 3.66 to 3.71 Å, where Cl had 5 Bi at 3.05 to 3.54 Å, 4 O at 3.24 Å and 4 Cl at 3.52 Å (of which 1 Bi is now 3.89 Å away and 1 Cl is now 3.74 Å away), and lies 0.4 Å off the site, and one O atom has moved 1.1 Å towards the defect's site. At a charge of +3, with two unpaired electrons and 80% of the atoms' spin on one S and one O, it has 1 O at 1.49 Å, 4 Cl at 2.96 to 3.56 Å and 2 Bi at 3.07 to 3.20 Å, where Cl had 5 Bi at 3.05 to 3.54 Å, 4 O at 3.24 Å and 4 Cl at 3.52 Å (of which 3 Bi are now 3.31 to 3.78 Å away and 3 O are now 3.50 to 3.72 Å away), and lies 0.6 Å off the site, and one O atom has moved 2.4 Å towards the defect's site.", "At a charge of 0 the defect can capture an electron from the conduction-band bottom, which frees 2.34 eV. The atoms then move, by 3.9 amu^½ Å in mass-weighted distance, and give 0.78 eV to phonons, so the emission peaks at 1.56 eV. Of that relaxation, 0.35 eV is the correction for the cell's size, mostly for the ions' polarisation beyond it. The motion and its forces are only those within the cell. By the forces that set off that motion, the phonons' mean energy is 33 meV, and so the Huang–Rhys factor is 23. That makes the band 0.38 eV wide at half its height in the cold, and 0.50 eV at 300 K. The two states' parabolas cross 0.78 eV up, which is the classical barrier to capture without light. Any error in HSE06's gap passes into these energies. This capture is at the level (0/−1), 1.25 eV above the valence-band top and 2.34 eV below the conduction-band bottom. That isn't among the levels above, since the state at a charge of 0 misses being stable by 0.03 eV where it comes nearest. In that state, with one unpaired electron and 74% of the atoms' spin on one S, it has 5 Bi at 2.95 to 3.73 Å, 4 O at 3.10 Å and 4 Cl at 3.57 to 3.60 Å, where Cl had 5 Bi at 3.05 to 3.54 Å, 4 O at 3.24 Å and 4 Cl at 3.52 Å. Stiff modes rule the phonons' mean energy, so the Huang–Rhys factor is a lower bound. In our tests in GaN, this method's emission peaks were 0.15 to 0.9 eV too low.", "Where this defect's charge is +3, +2 or +1, an atom has left its site, or a carrier lies some way off, so the defect has no clear centre. The size correction's point charge is then put at whichever of several places, among the defect's parts, makes the correction largest. One point charge describes so extended a defect only roughly, so those energies and their levels are less sure.", "Cl₂ and O₂ are taken as no richer than at 1000 K and 1 bar, and all else is at 0 K. With the Fermi level near enough to the valence-band top, or less than 0.83 eV below the conduction-band bottom, its energy is below zero, so it would form until it had pushed the Fermi level back.", "No charge more positive than +3 was calculated, though it may reach one, so a level may be missing, and the formation energy too high. Each charge's spin was chosen at a k-point that splits degenerate levels, and in PBEsol unless another came close there, so a higher one may be the true one. Only the nearest neighbours are listed, so longer bonds may be left out. In such a compound of Bi, HSE06's gap may be too wide as well as too narrow, and the levels' depths err with it. The edges' error also passes into the formation energies of charged states, and of those with a shallow or localised carrier.", "With two or more holes, this defect may have a lower structure than the search found, since the atoms around it can then bond or move in more ways than were tried. So the values that this is likeliest to change aren't given, and the others are for the structures that were found."]}, "run_times": {"this_property": ["Our DFT code, r²SCAN single point, 2 runs (6 atoms): 3 s (72 k-points) and 6 s (384 k-points) on 4 vCPUs (AMD EPYC).", "Our DFT code, r²SCAN single point with band energies, 4 runs (6 atoms, 72 k-points): from 4 s (bands at 10 k-points) to 7 s (bands at 51 k-points) on 4 vCPUs (AMD EPYC), summing to 22 s.", "Our DFT code, HSE06 single point with band energies (6 atoms, 75 k-points, bands at 4 k-points): 16 s on 16 vCPUs (AMD EPYC).", "Our DFT code, r²SCAN single point with band energies (6 atoms, 216 k-points, bands at 4 k-points): 6 s on 4 vCPUs (AMD EPYC).", "Our DFT code, r²SCAN DFPT Γ-point phonons, permittivity and Born charges with their ground state (6 atoms, 72 k-points, further k-points of its own for the field's response): 26 s on 4 vCPUs (AMD EPYC).", "Our DFT code, r²SCAN DFPT Γ-point phonons with their ground state (6 atoms, 300 k-points): 18 s on 16 vCPUs (AMD EPYC).", "pydefect, finite-size charge corrections, 25 runs: 1 to 4 s each on 4 vCPUs (AMD EPYC), summing to 54 s.", "Our DFT code, r²SCAN+rVV10 single point, 6 runs (48 atoms, 1 k-point): from 36 s to 78 s (spin-polarised, charged cell) on 4 vCPUs (Intel Xeon), summing to 5.4 min.", "Our DFT code, r²SCAN+rVV10 single point with band energies (6 atoms, 216 k-points, bands at 4 k-points): 13 s on 4 vCPUs (Intel Xeon).", "Its runs, timed or not, include those on the perfect crystal, and any on an element, but not those behind its hull of competing phases."]}}